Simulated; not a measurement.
{"formula": "K2ReH9", "space_group": "P-62m", "property": "a U for most anions' p and metals' d shells, and the gap", "method": {"name": "ACBN0, starting from the crystal as relaxed in r²SCAN", "program": "Octopus 16.4; Quantum ESPRESSO 7.5", "run_in": "PBEsol+U by ACBN0", "as_run": ["Octopus calculated a U, less its J, for each shell below, from its own orbitals and occupations by ACBN0, self-consistently in PBEsol, without spin or spin–orbit coupling and with no atom moved."], "by_quantity": ["band gap: PBEsol with ACBN0's U's; with no U on a p shell"], "in_general": "ACBN0 gives most anions' p shells and most metals' filled or filling d shells a U, from their Hartree–Fock energy, self-consistently in PBEsol without spin–orbit coupling. Its orbitals aren't orthogonalised, which can change gaps by 1 eV. A magnet starts from its ground state's order, and its orbitals' states aren't searched. On 67 crystals, four magnetic, our tests missed measured gaps by 0.5 eV on average, and by up to 2.4. Octopus calculates the U's and the bands, and Quantum ESPRESSO checks the gap with the same U's. Our own scripts read the gaps from them."}, "notes": ["Octopus calculated a U, less its J, for each shell below, from its own orbitals and occupations by ACBN0, self-consistently in PBEsol, without spin or spin–orbit coupling and with no atom moved.", "The band edges were sought on the k-mesh, and at the ground state's own edges and nearest valleys.", "No p shell gets a U in this crystal, so a gap between s and p bands stays about as narrow as in plain PBEsol."], "structure": {"cell": {"a": 9.508, "c": 5.516}, "sites": [["K", "3f", 0.408, 0, 0], ["K", "3g", 0.7372, 0, 0.5], ["Re", "1a", 0, 0, 0], ["Re", "2d", "1/3", "2/3", 0.5], ["H", "3f", 0.8241, 0, 0], ["H", "6i", 0.1271, 0, 0.2155], ["H", "6k", 0.1435, 0.51, 0.5], ["H", "12l", 0.2228, 0.6909, 0.2786]], "relaxed_in": "r²SCAN", "starting_structure": "a measured one from the Crystallography Open Database"}, "values": {"band_gap_by_ACBN0_in_eV": "5.07 (with no U on a p shell)", "mean_U_of_the_most_electronegative_anion's_p_shell_by_ACBN0_in_eV": null}, "notes_on_the_results": {"notes": ["Hubbard U: Re1 5d 6.10 and Re2 5d 5.64 eV. No other shell gets one. A state counts towards a U by its share on that shell, so the U is smaller, often by half, where the shell's band mixes with another.", "Band gap: those U's give 5.07 eV (Quantum ESPRESSO, which checks it, gives 5.08 eV). It is indirect, and the least direct one is 5.16 eV. In plain PBEsol, on the same structure, the gap is 5.14 eV."]}, "run_times": {"this_calculation": ["Octopus, PBEsol ACBN0 self-consistent DFT+U ground state with a second run without U (36 atoms, 16 k-points, 34×56×56 real-space grid): 22 min on 16 vCPUs (AMD EPYC)."]}}